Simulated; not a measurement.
{"formula": "FeSi4P4", "space_group": "P1", "property": "electric field gradients and quadrupole couplings", "method": {"name": "r²SCAN", "program": "dft", "known_error": "In our tests on 74 crystals, 83 quadrupole couplings of various elements lay typically 10% from the measured ones, and within 25% four times in five, though small ones can be far off."}, "notes": ["The gradients are for atoms at rest. Vzz is the tensor's principal value of largest size. A site's number counts its element's sites in the structure's order.", "The remaining notes are on the crystal's structure and ground state.", "The gap in r²SCAN is typically 20 to 30% too narrow, by our tests."], "caution": "Some of these results are doubtful; see the notes after them.", "values": {"sites": {"Fe": {"Vzz_1e21_V_per_m2": 2.49, "asymmetry": 0.28, "Vzz_axis": "at 76° to its shortest bond (to Si)"}, "Si1": {"Vzz_1e21_V_per_m2": 1.69, "asymmetry": 0.31}, "Si2": {"Vzz_1e21_V_per_m2": -5.45, "asymmetry": 0.38}, "Si3": {"Vzz_1e21_V_per_m2": -4.85, "asymmetry": 0.3}, "Si4": {"Vzz_1e21_V_per_m2": -5.21, "asymmetry": 0.21}, "P1": {"Vzz_1e21_V_per_m2": -2.83, "asymmetry": 0.42}, "P2": {"Vzz_1e21_V_per_m2": -2.95, "asymmetry": 0.48}, "P3": {"Vzz_1e21_V_per_m2": 3.48, "asymmetry": 0.93}, "P4": {"Vzz_1e21_V_per_m2": 2.06, "asymmetry": 0.66}}}, "structure": {"cell": {"a": 4.873, "b": 5.545, "c": 6.06, "alpha": 85.34, "beta": 68.37, "gamma": 70.38}, "sites": [["Fe", "1a", 0, 0, 0], ["Si", "1a", 0.2385, 0.3382, 0.4311], ["Si", "1a", 0.3459, 0.5999, 0.8853], ["Si", "1a", 0.681, 0.7771, 0.2165], ["Si", "1a", 0.8474, 0.9715, 0.6973], ["P", "1a", 0.1568, 0.0113, 0.3091], ["P", "1a", 0.3296, 0.2194, 0.7687], ["P", "1a", 0.6341, 0.3998, 0.1177], ["P", "1a", 0.7638, 0.6423, 0.5646]], "relaxed_in": "r²SCAN", "starting_structure": "a calculated one from the Materials Project"}, "ground_state": {"method": "r²SCAN", "program": "dft", "energy_above_hull_meV_per_atom": 0, "magnetic_order": "none"}, "notes_on_the_results": {"notes": ["By Löwdin's projections, Fe's d orbitals hold 7.17 electrons, and dxy + dx²−y² − (dxz + dyz)/2 − dz² is +0.11, with z along the axis of Vzz. These counts move charge from anions to cations, so they compare only between sites with like neighbours, and to about 0.03 electron. A positive imbalance makes Vzz more positive, but uneven p orbitals, which aren't counted, often outweigh it.", "Where the asymmetry is near 1, Vzz's sign and axis say little."]}, "run_times": {"this_property": ["r²SCAN single point with electric field gradients (9 atoms, 280 k-points): 11 s on 16 vCPUs (AMD EPYC).", "r²SCAN single point (9 atoms, 280 k-points): 6 s on 16 vCPUs (AMD EPYC).", "Together these used 4.5 vCPU-minutes."]}}